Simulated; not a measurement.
{"formula": "YFeRu", "space_group": "Imma", "property": "electric field gradients and quadrupole couplings", "method": {"name": "r²SCAN", "program": "dft", "known_error": "In our tests on 74 crystals, none a known magnet or with a U, 83 quadrupole couplings lay typically 10% from the measured ones, but small ones can be far off, and in four salts with nearly degenerate d orbitals Fe's Mössbauer splittings were mostly 1.6 to 3 times too large."}, "notes": ["The gradients are for atoms at rest. Vzz is the tensor's principal value of largest size. A coupling is the size of eQVzz/h, for the isotope's tabulated quadrupole moment Q (Stone, IAEA, INDC(NDS)-0833, 2021).", "The gradients are those of the magnetic state, whose order, uneven filling of the orbitals or slight distortion can give a site a gradient or an asymmetry that the structure's symmetry forbids. Where it makes a site's atoms differ, the largest is given. An NQR line leaves out the hyperfine field of that order, which would split it.", "The remaining notes are on the crystal's structure and ground state.", "r²SCAN puts the magnetic metals Cr, Fe and Co too low in energy beside many of their compounds, so one that has been made can seem unstable, most of all where that element is among its competing phases.", "r²SCAN can give a metal moments that are too large, or that the real one lacks, and can choose the wrong order."], "caution": "Some of these results are doubtful; see the notes after them.", "values": {"sites": {"Y": {"Vzz_1e21_V_per_m2": -1.07, "asymmetry": 0.16}, "Fe": {"Vzz_1e21_V_per_m2": -4.18, "asymmetry": 0.27}, "Ru": {"Vzz_1e21_V_per_m2": -6.39, "asymmetry": 0.03, "Vzz_axis": "at 35° to its shortest bond (to Fe)", "isotope": "101Ru", "quadrupole_coupling_size_MHz": 71.1, "highest_NQR_line_MHz": 21.3}}}, "structure": {"cell": {"a": 5.215, "b": 5.395, "c": 7.372}, "sites": [["Y", "4e", 0, 0.25, 0.6264], ["Fe", "4c", 0.25, 0.25, 0.25], ["Ru", "4a", 0, 0, 0]], "relaxed_in": "r²SCAN", "starting_structure": "a calculated one from the Open Quantum Materials Database"}, "ground_state": {"method": "r²SCAN", "program": "dft", "energy_above_hull_meV_per_atom": 3, "magnetic_order": "ferromagnetic"}, "notes_on_the_results": {"notes": ["Among the atoms of Ru, Vzz lies along 2 different directions.", "By Löwdin's projections, Ru's d orbitals hold 7.46 electrons, and dxy + dx²−y² − (dxz + dyz)/2 − dz² is +0.15, with z along the axis of Vzz. These counts move charge from anions to cations, so they compare only between sites with like neighbours, and to about 0.03 electron. A positive imbalance makes Vzz more positive, but uneven p orbitals, which aren't counted, often outweigh it.", "At Y and Fe, a coarser mesh of k-points may change the gradient by up to a quarter, or by 0.04 × 10²¹ V/m² where it is small."]}, "run_times": {"this_property": ["r²SCAN single point with electric field gradients, 2 runs (6 atoms, spin-polarised): 44 s (12×12×12 k-mesh) and 2.4 min (16×16×16 k-mesh) on 16 vCPUs (AMD EPYC).", "r²SCAN single point (6 atoms, 10×10×10 k-mesh, spin-polarised): 29 s on 16 vCPUs (AMD EPYC).", "Together these used 57 vCPU-minutes."]}}